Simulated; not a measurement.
{"formula": "Bi3Al5O12", "space_group": "Ia-3d", "property": "point defect", "of": {"defect": "Sn on Bi's site"}, "method": {"name": "r²SCAN supercell at one k-point, searched from several starting structures in PBEsol, relaxed in VASP, given its energies by single points in our DFT code, corrected for its size, and set against HSE06's band edges", "program": "VASP 6.6.1 for the supercells' structures, with our DFT code for their energies, our DFT code for the band edges and the permittivity, and pydefect 0.10.1 for the correction", "known_error": "Twenty donors' levels were 0.15 eV from measured ones on average, but the seven deeper than 0.1 eV were 0.4 off and the worst 1.4; formation energies were 0.5 eV off for Schottky and Frenkel pairs, nearly all in halides, and a like calculation of neutral oxygen vacancies was 0.8 eV off. All those tests but the oxygen vacancies' had VASP's energies for the supercells, and not our DFT code's. The cells weren't relaxed again in our DFT code, which would usually change the energies only slightly. A capture's relaxation and emission peak are more sensitive to that."}, "notes": ["Charges from +1 to −1 were calculated, in a supercell of 80 atoms whose images lie 10.6 Å apart. There, at one mean-value k-point, away from Γ, VASP relaxed nine defect structures with PBEsol, and then, with r²SCAN, the best at each charge that the defect held. A relaxation stops, often at its first step in the second functional, once it is predicted to gain under 4 meV more in the first or 8 meV in the second, and that gain is counted. One that runs out of steps may have up to 50 meV left. The size correction (after Kumagai and Oba) uses a static permittivity of 35.", "Only the nearest neighbours are listed, so longer bonds may be left out. In such a compound of Bi, HSE06's gap may be too wide as well as too narrow, and the levels' depths err with it. The edges' error also passes into the formation energies of charged states, and of those with a shallow or localised carrier.", "The remaining notes are on the crystal's structure and ground state.", "With spin–orbit coupling a gap in r²SCAN is usually too narrow, so it needn't be nearer the real one than the gap without."], "caution": "Some of these results are doubtful; see the notes after them.", "structure": {"cell": {"a": 12.269}, "sites": [["Bi", "24c", 0.125, 0, 0.25], ["Al", "16a", 0, 0, 0], ["Al", "24d", 0.375, 0, 0.25], ["O", "96h", 0.0343, 0.0464, 0.6468]], "relaxed_in": "r²SCAN", "starting_structure": "a calculated one from the Alexandria database"}, "values": {"host_band_gap_eV": 4.36, "stable_charges": [1, -1], "transition_levels": [{"charges": "+1/-1", "above_valence_band_eV": 2.34, "below_conduction_band_eV": 2.02}], "formation_energy_with_fermi_level_at_valence_band_top_eV": {"+1": -0.41, "0": 2.09, "-1": 4.27}, "formation_energy_with_fermi_level_in_mid_gap_eV": 1.77, "growth_for_these_energies": {"favours_the_defect": "most", "chemical_potentials_from_elements_at_0_K_eV": {"Sn": -1.5, "Bi": 0.0}, "in_equilibrium_with": ["the phases into which the crystal would decompose, in its place", "elemental Bi", "solid Bi₂O₃ from the Materials Project", "solid Bi₂Sn₂O₇ from OQMD"]}, "capture_of_a_carrier": {"charge_before": -1, "captures": "hole", "zero_phonon_line_eV": 2.18, "relaxation_energy_eV": 1.12, "mean_phonon_energy_meV": 53, "huang_rhys_factor": 21.2, "classical_barrier_to_nonradiative_capture_eV": 0.25, "emission_peak_if_radiative_eV": 1.06, "emission_width_at_300_K_eV": 0.65}}, "ground_state": {"method": "r²SCAN", "program": "our DFT code", "energy_above_hull_meV_per_atom": 59, "magnetic_order": "none"}, "notes_on_the_results": {"notes": ["Aligned by the mean electrostatic potential, HSE06's valence-band top lies 0.57 eV below r²SCAN's, and its conduction-band bottom 0.14 eV above r²SCAN's, whose gap is 3.65 eV with the supercell's settings. These values leave out spin–orbit coupling, which narrows the ground state's gap by 0.53 eV. Unless it is said below, a deep level stays put while those edges move, so its depth changes by that edge's shift.", "The formation energies and levels are from single points in our DFT code with r²SCAN, at the same k-point, on the structures that VASP relaxed: the perfect cell's and the defect's at charges of +1, 0 and −1. The elements' energies are our DFT code's too, as the chemical potentials are. The structures, the spins, the orbitals that decide which states count and the relaxation that follows a capture are VASP's. So are r²SCAN's own gap and band edges above.", "The level (+1/−1) takes more than one electron at once (negative U), and there the charge 0 lies 0.16 eV higher.", "At a charge of −1, it has 8 O at 2.46 to 2.63 Å, where Bi had 8 O at 2.40 to 2.55 Å. At a charge of +1, it has 8 O at 2.15 to 2.66 Å, where Bi had 8 O at 2.40 to 2.55 Å.", "These energies put the crystal 59 meV per atom above its competing phases of other formulas, so it is taken as level with them, which narrows the chemical potentials' range or fixes them.", "At a charge of −1 the defect can capture a hole from the valence-band top, which frees 2.18 eV. The atoms then move, by 3.0 amu^½ Å in mass-weighted distance, and give 1.12 eV to phonons, so the emission peaks at 1.06 eV. Of that relaxation, 0.39 eV is the correction for the cell's size, mostly for the ions' polarisation beyond it. The motion and its forces are only those within the cell. By the forces that set off that motion, the phonons' mean energy is 53 meV, and so the Huang–Rhys factor is 21. That makes the band 0.57 eV wide at half its height in the cold, and 0.65 eV at 300 K. The two states' parabolas cross 0.25 eV up, which is the classical barrier to capture without light. Any error in HSE06's gap passes into these energies. This capture is at the level (0/−1), 2.18 eV above the valence-band top and 2.18 eV below the conduction-band bottom. That isn't among the levels above, since the state at a charge of 0 misses being stable by 0.16 eV where it comes nearest. In that state, with one unpaired electron and 42% of the atoms' spin on one Sn, it has 8 O at 2.29 to 2.70 Å, where Bi had 8 O at 2.40 to 2.55 Å. Stiff modes rule the phonons' mean energy, so the Huang–Rhys factor is a lower bound. In our tests in GaN, this method's emission peaks were 0.15 to 0.9 eV too low.", "O₂ is taken as no richer than at 1000 K and 1 bar, and all else is at 0 K. With the Fermi level less than 0.41 eV above the valence-band top, or less than 0.09 eV below the conduction-band bottom, its energy is below zero, so it would form until it had pushed the Fermi level back. No growth is in equilibrium with so unstable a crystal. Its own atoms' chemical potentials are on average 0.06 eV higher than those that are used, and one element's may be many times that, which would shift the formation energies, but not the levels.", "The remaining notes are on the crystal's structure and ground state.", "The ground state's band edges weren't searched for again with spin–orbit coupling, so its gap with that may be too wide.", "Without spin–orbit coupling, a wide gap in r²SCAN of an oxide of Bi is typically within about 10% of the measured edge of absorption."]}, "run_times": {"this_property": ["Our DFT code, r²SCAN single point (80 atoms, 3×3×3 k-mesh): 10 s on 16 vCPUs (AMD EPYC).", "Our DFT code, HSE06 single point (80 atoms, 2×2×2 k-mesh): 2.2 min on 32 vCPUs (AMD EPYC).", "Our DFT code, r²SCAN single point with band energies (80 atoms, 3×3×3 k-mesh, bands at 4 k-points): 12 s on 16 vCPUs (AMD EPYC).", "Our DFT code, r²SCAN DFPT Γ-point phonons, permittivity and Born charges with their ground state (80 atoms, 3×3×3 k-mesh, further k-points of its own for the field's response): 4.6 min on 16 vCPUs (AMD EPYC).", "pydefect, finite-size charge corrections, 11 runs: 2 to 4 s each on 4 vCPUs, summing to 25 s.", "Our DFT code, r²SCAN single point, 4 runs (80 atoms, 1 k-point): from 21 s (charged cell) to 38 s (spin-polarised) on 4 vCPUs (Intel Xeon), summing to 1.8 min.", "Its runs, timed or not, include those on the perfect crystal, and any on an element, but not those behind its hull of competing phases."]}}